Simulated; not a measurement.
{"formula": "Fe3Pt5", "space_group": "Cmmm", "property": "electric field gradients and quadrupole couplings", "method": {"name": "r²SCAN", "program": "dft", "known_error": "These runs use the DFT code's usual PAW data, as the ground state did."}, "notes": ["The gradients are for atoms at rest. Vzz is the tensor's principal value of largest size. A site's number counts its element's sites in the structure's order.", "Spin–orbit coupling is left out, which can move the gradients at and beside Pt. In our tests it moved some heavy elements' by next to nothing, and Bi's in Bi₂Se₃ by over half.", "The remaining notes are on the crystal's structure and ground state.", "r²SCAN puts the magnetic metals Cr, Fe and Co too low in energy beside many of their compounds, so one that has been made can seem unstable, most of all where that element is among its competing phases.", "r²SCAN can give a metal moments that are too large, or that the real one lacks, and can choose the wrong order."], "caution": "Some of these results are doubtful; see the notes after them.", "values": {"sites": {"Fe1": {"Vzz_1e21_V_per_m2": 6.33, "asymmetry": 0.56}, "Fe2": {"Vzz_1e21_V_per_m2": -0.25, "asymmetry": 0.77}, "Pt1": {"Vzz_1e21_V_per_m2": 9.86, "asymmetry": 0.54, "Vzz_axis": "along c"}, "Pt2": {"Vzz_1e21_V_per_m2": 9.41, "asymmetry": 0.72}, "Pt3": {"Vzz_1e21_V_per_m2": 6.71, "asymmetry": 0.65, "Vzz_axis": "at 48° to its shortest bond (to Fe)"}}}, "structure": {"cell": {"a": 7.648, "b": 7.756, "c": 3.862}, "sites": [["Fe", "2a", 0, 0, 0], ["Fe", "4j", 0, 0.2541, 0.5], ["Pt", "2b", 0.5, 0, 0], ["Pt", "4e", 0.25, 0.25, 0], ["Pt", "4h", 0.235, 0, 0.5]], "relaxed_in": "r²SCAN", "starting_structure": "a calculated one from the Alexandria database"}, "ground_state": {"method": "r²SCAN", "program": "dft", "energy_above_hull_meV_per_atom": 1, "magnetic_order": "antiferromagnetic"}, "notes_on_the_results": {"notes": ["By Löwdin's projections in the DFT code, Pt1's d orbitals hold 9.04 electrons, and dxy + dx²−y² − (dxz + dyz)/2 − dz² is −0.06, with z along the axis of Vzz; Pt2's d orbitals hold 9.03 electrons, and dxy + dx²−y² − (dxz + dyz)/2 − dz² is −0.05, with z along the axis of Vzz; Pt3's d orbitals hold 9.04 electrons, and dxy + dx²−y² − (dxz + dyz)/2 − dz² is −0.04, with z along the axis of Vzz. These counts move charge from anions to cations, so they compare only between sites with like neighbours, and to about 0.03 electron. A positive imbalance makes Vzz more positive, but uneven p orbitals, which aren't counted, often outweigh it.", "The gradient at Pt1, Pt2 and Pt3 is what is left of large parts that cancel.", "At Fe1 and Fe2, a coarser mesh of k-points may change the gradient by up to a quarter, or by 0.04 × 10²¹ V/m² where it is small.", "We haven't compared a gradient at Pt1, Pt2 and Pt3 with measurement, so the known error doesn't cover it.", "The gradients are those of the magnetic state, whose order, uneven filling of the orbitals or slight distortion can give a site a gradient or an asymmetry that the structure's symmetry forbids. Where it makes a site's atoms differ, the largest is given. Vzz runs from ±5.86 to 9.41 at Pt2."]}, "run_times": {"this_property": ["r²SCAN single point with electric field gradients (16 atoms, 792 k-points, spin-polarised): 2.8 min on 16 vCPUs (Intel Xeon).", "r²SCAN single point with electric field gradients on a coarser k-mesh as a check (16 atoms, 360 k-points, spin-polarised): 91 s on 16 vCPUs (Intel Xeon).", "r²SCAN single point (16 atoms, 448 k-points, spin-polarised): 69 s on 16 vCPUs (AMD EPYC).", "Together these used 87 vCPU-minutes."]}}